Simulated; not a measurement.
{"formula": "CrV2O6", "space_group": "C2", "property": "relaxed structure and formation energy", "method": {"name": "r²SCAN+U (U = 1 eV on Cr and 1 eV on V)", "program": "dft", "known_error": "On oxides and halides with a U in our tests, it missed measured formation enthalpies by 0.03 eV per atom and volumes by 1% on average. Its competing phases and elements may have used any of our builds. Put on one zero, their energies agreed within 0.13 meV per atom in nine of ten, but about one magnetic run in fifty ended in another state."}, "notes": ["A learned potential took the relaxation's first steps, and DFT finished it. No distortion of lower symmetry was looked for, except any that an order of spins or orbitals brings, so the crystal may be unstable against one.", "The hull is built from a list of measured and predicted phases of these elements, in the same method. Most of those were relaxed by a learned potential and then loosely by DFT, which in a few left the potential's cell as it was.", "The energies of the metals with a U, and of O₂, F₂ and Cl₂, each have a shift that is fitted to measured formation enthalpies.", "A label such as Cr1 counts that element's sites, in the structure's order.", "The formation energy is relative to Cr's fitted energy, V's fitted energy and O₂'s fitted energy.", "In our tests on oxides, the gap in r²SCAN with a U missed measured ones by 0.5 eV on average, and was about as often too wide as too narrow.", "r²SCAN+U can choose the wrong magnetic order, or give one to a crystal that really has none."], "caution": "Some of these results are doubtful; see the notes after them.", "values": {"formation_energy_eV_per_atom": -2.34, "energy_above_hull_meV_per_atom": 60, "band_gap_eV": 1.28, "gap_is_direct": false, "least_direct_gap_eV": 1.36, "density_g_per_cm3": 3.58, "volume_Å3_per_atom": 12.86, "magnetic_order": "ferromagnetic", "kind_of_order_is_decided_in_this_method": true, "net_moment_μB_per_formula_unit": 4.0, "dimensions_of_bonding": 3, "is_polar": true, "nearest_neighbours_Å": {"V–O": 1.67, "Cr–O": 1.94}, "neighbours": {"Cr1": "6 O (2 at 1.97, 2 at 2.00 and 2 at 2.03 Å)", "Cr2": "6 O (2 at 1.94, 2 at 1.96 and 2 at 2.00 Å) [CrO₆ octahedron, angles 80 to 99°]", "V1": "4 O (1 at 1.68, 1 at 1.69 and 2 at 1.75 Å) [VO₄ tetrahedron, angles 105 to 113°]", "V2": "5 O (4 at 1.67 to 1.91 and 1 at 2.23 Å) [distorted VO₅ trigonal bipyramid]", "O1 and O2": "1 V at 1.75 to 1.82 Å and 2 Cr at 1.94 to 2.03 Å", "O3": "1 V at 1.67 Å and 1 Cr at 1.96 Å (V–O–Cr 148°)", "O4": "2 V at 1.69 and 1.87 Å (127° apart)", "O5": "2 V at 1.68 and 1.91 Å (145° apart)", "O6": "2 V at 1.75 and 2.23 Å and 1 Cr at 2.00 Å"}, "shortest_distances_of_other_pairs_Å": {"Cr–V": 3.03, "Cr–Cr": 3.06, "V–V": 3.19}, "lowest_mixture_of_other_formulas": [{"formula": "CrVO4", "space_group": "Cmcm", "share_of_atoms": 0.667, "formation_energy_eV_per_atom": -2.367, "structure_is_from": "the Materials Project"}, {"formula": "VO2", "space_group": "P2_1/c", "share_of_atoms": 0.333, "formation_energy_eV_per_atom": -2.465, "structure_is_from": "our own calculations"}], "energy_above_that_mixture_meV_per_atom": 60}, "structure": {"cell": {"a": 10.204, "b": 8.968, "c": 5.41, "beta": 110.75}, "sites": [["Cr", "2a", 0, 0, 0], ["Cr", "2b", 0, 0.1598, 0.5], ["V", "4c", 0.2082, 0.6797, 0.0279], ["V", "4c", 0.2175, 0.4677, 0.56], ["O", "4c", 0.0993, 0.0053, 0.3856], ["O", "4c", 0.1109, 0.157, 0.8879], ["O", "4c", 0.1329, 0.3069, 0.4611], ["O", "4c", 0.137, 0.6079, 0.7195], ["O", "4c", 0.1561, 0.5764, 0.2349], ["O", "4c", 0.1644, 0.8674, 0.0462]], "relaxed_in": "r²SCAN+U (U = 1 eV on Cr and 1 eV on V)", "before_relaxation": {"source": "a calculated one from the Materials Project", "space_group": "C2", "cell": {"a": 10.48, "b": 9.136, "c": 5.517, "beta": 110.72}, "sites": [["Cr", "2a", 0, 0, 0], ["Cr", "2b", 0, 0.1598, 0.5], ["V", "4c", 0.2103, 0.6798, 0.0303], ["V", "4c", 0.2199, 0.4667, 0.5621], ["O", "4c", 0.0986, 0.0061, 0.3841], ["O", "4c", 0.1106, 0.1564, 0.8876], ["O", "4c", 0.1309, 0.3078, 0.4635], ["O", "4c", 0.1416, 0.6106, 0.7198], ["O", "4c", 0.1584, 0.5738, 0.2336], ["O", "4c", 0.1646, 0.8666, 0.0514]]}}, "notes_on_the_results": {"notes": ["Through its 6 O, Cr1 shares edges with 2 Cr and 2 V, and corners with 4 V. Through its 6 O, Cr2 shares edges with 2 Cr, and corners with 6 V. Through its 4 O, V1 shares corners with 3 Cr and 3 V (V–O–V 112 to 145°). Through its 5 O, V2 shares an edge with 1 Cr, and corners with 2 Cr and 3 V (V–O–V 112 to 145°).", "Another structure of this formula, one built by analogy with a form of CrTa₂O₆, in space group Pc, lies 29 meV per atom below the crystal. That structure has a formation energy of −2.369 eV per atom and 9.9 Å³ per atom, and is listed with 18 atoms in its primitive cell. On its own mesh of k-points, that structure's gap is 0.7 eV in r²SCAN+U (a full calculation may find another magnetic order, and a gap that differs by about 1 eV).", "Occupations of the d shells' natural orbitals, out of 1 for each spin, with U = 1 eV on Cr and 1 eV on V: Cr1, majority 0.97 × 3, 0.32, 0.28 and minority 0.24, 0.21, 0.10, 0.09, 0.08; Cr2, majority 0.96 × 3, 0.33, 0.30 and minority 0.24, 0.23, 0.10, 0.09 × 2; V1, majority 0.39, 0.36, 0.35, 0.32, 0.28 and minority 0.34 × 2, 0.31, 0.27, 0.25; V2, majority 0.94, 0.37, 0.31, 0.30, 0.23 and minority 0.29, 0.26, 0.23, 0.19, 0.09.", "The electrons with a U may settle in several states, and this is the lowest that a search found in this cell.", "The band gap is indirect, from a point near k = (0.29, 0, −0.29) to a point near k = (0.31, 0.01, 0.13). Both edges of the gap belong to the majority spin. The least direct gap within one spin lies at a point near k = (0.22, 0.02, 0.15). Here k is in the reciprocal axes of the conventional cell."]}, "run_times": {"relaxation_and_ground_state": ["The learned potential PET-OMat, first guess at the structure, which DFT may not use (18 atoms): 7 s on 4 vCPUs (Intel Xeon).", "r²SCAN+U single point, 12 runs (18 atoms): from 20 s (30 k-points, light settings) to 44 s (45 k-points, spin-polarised) on 4 vCPUs (Intel Xeon), summing to 5.7 min.", "r²SCAN+U single point, 19 runs (spin-polarised): from 7 s (36 atoms, 16 k-points, light settings) to 49 s (36 atoms, 98 k-points) on 16 vCPUs, summing to 5.2 min.", "r²SCAN+U search for the lowest filling of the orbitals, 2 runs (18 atoms, 12 k-points, spin-polarised, light settings): 21 to 56 s each on 4 vCPUs (Intel Xeon).", "r²SCAN+U relaxation (18 atoms, 45 k-points, spin-polarised, 8 steps): 17 s on 16 vCPUs (AMD EPYC).", "r²SCAN+U single point with band energies, 3 runs (18 atoms, 196 k-points, spin-polarised): from 22 s (bands at 28 k-points) to 40 s (bands at 34 k-points) on 16 vCPUs, summing to 88 s.", "Together these used 2.3 vCPU-hours."]}}